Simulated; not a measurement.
{"formula": "Mg2Co3P", "space_group": "R-3m", "property": "magnetic moments under pressure", "method": {"name": "r²SCAN, from cells of slightly less and more volume with the shape and atoms relaxed, at 0 K", "program": "dft", "known_error": "In our tests of r²SCAN on three strongly magnetic metals, the net moment's fall with pressure was within 12% of the measured one in two of them, but three times too small in YFe₂, and in 29 crystals whose d ln m/d ln V was 1 or more, another meta-GGA found no magnetic order in half, and typically differed by a factor of two in the rest."}, "notes": ["The remaining notes are on the crystal's structure and ground state.", "r²SCAN puts the magnetic metals Cr, Fe and Co too low in energy beside many of their compounds, so one that has been made can seem unstable, most of all where that element is among its competing phases.", "r²SCAN can give a metal moments that are too large, or that the real one lacks, and can choose the wrong order."], "values": {"log_moment_slope_with_log_volume": 1.22, "hydrostatic_bulk_modulus_GPa": 146}, "structure": {"cell": {"a": 4.912, "c": 10.821}, "sites": [["Mg", "6c", 0, 0, 0.3758], ["Co", "9d", 0.5, 0, 0.5], ["P", "3a", 0, 0, 0]], "relaxed_in": "r²SCAN", "starting_structure": "a calculated one from the Alexandria database"}, "ground_state": {"method": "r²SCAN", "program": "dft", "energy_above_hull_meV_per_atom": 89, "magnetic_order": "ferromagnetic"}, "notes_on_the_results": {"notes": ["With 2% less and more volume (steps of 0.02 in ln V), and the shape and atoms relaxed, in the same magnetic order, the pressure changes by +3.05 and −2.77 GPa, which is a bulk modulus of 146 GPa. Each 1% of volume changes a by 0.35% and c by 0.31%.", "The integral of the spin density's size, which is 0.54 μB per atom, changes by −2.35% when squeezed and by +2.53% when stretched, so d ln m/d ln V is 1.22. The net moment changes by −0.025 and +0.028 μB per formula unit."]}, "run_times": {"this_property": ["r²SCAN relaxation in a fixed cell, 5 runs (6 atoms, 11×11×11 k-mesh, spin-polarised): from 8 s (2 steps) to 17 s (3 steps) on 16 vCPUs, summing to 55 s."]}}